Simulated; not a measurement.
{"material": "Al0.67Sc0.33N with Gd on 2.08% of the cation sites, stress-free", "series": ["Wurtzites with 1 Gd on cation sites, in a cell of 48 formula units, stress-free: the host changes", "Al0.67Sc0.33N with 1 X on cation sites, in a cell of 48 formula units, stress-free: the element X changes", "Al0.67Sc0.33N with n Gd on cation sites, in a cell of 48 formula units, stress-free: the number n changes"], "method": "Plane-wave PAW DFT in our DFT code, with static nuclei, in a neutral periodic cell of 48 formula units, Al31Sc16GdN48. Structures were searched with the learned potential PET-MAD, which also proposed the steps, and relaxed on r²SCAN+rVV10's forces at the k-point (¼, ¼, ¼). Values in r²SCAN, PBEsol and LDA are each relaxed again in that functional, on its own lattice, and HSE06's are single points on the r²SCAN+rVV10 structures. Energies, gaps and charges are taken on four k-points that include Γ, after a search for lower electronic states, which also tries spin in the main method, and in the others if the gap is narrow. A gap is between the last filled and the first empty level there, a defect's included. The smooth cutoff is centred at 570 eV, or 510 eV in HSE06. The cell's size and c/a are free, and it keeps its hexagonal or cubic shape. The cations are in one fixed quasi-random arrangement. The 4f shell of Gd is held in the core. Coordinations are Hoppe's effective ones, with their weighted bond lengths. The layered structure is the wurtzite's own cell, relaxed with each column's mean buckling held at zero, so it needn't be a minimum. Rock salt and zinc blende have a quasi-random arrangement of their own. Two cells' levels are lined up by the mean electrostatic potential at their N atoms. There is no vibrational, surface or interface energy.", "known_errors": ["The checks against measurements give mean differences, for r²SCAN+rVV10 unless another method is named. Our marks were set beforehand. A value's is in brackets, and changes between compositions or stresses have to be within 50% of their size, with 80% going the right way.", "The lattice constant a, against AlScN and GaScN films: 0.8% off on 13 values (mark 1%); the changes are 31% off; 9 of 9 go the right way. This met our marks.", "The ratio c/a, against AlScN, AlBN, GaScN and ZnMgO films: 0.9% off on 20 values (mark 1.5%); the changes are 33% off; 12 of 12 go the right way. This met our marks.", "The HSE06 gap, against AlScN, AlBN, AlYN and ZnMgO films: 12% off on 13 values (mark 10%); the changes are 39% off; 7 of 8 go the right way. This missed our marks.", "The dopant's share past which rock salt is lower than wurtzite, against where it first appears in films: 33% off on 4 values (mark 25%). This missed our marks. It's 49% against 35 to 40% in AlScN, 37% against 58% in ZnMgO, and 19% against 30% in AlCrN.", "Other dopants weren't checked, nor the effects of vacancies or strain.", "VASP's r²SCAN+rVV10 differs by 1% on 7 energies (of 339 meV per formula unit on average).", "In undoped crystals, on 33 energies (of 350 meV per formula unit on average), the differences from the RPA are 3% for r²SCAN+rVV10, 5% for r²SCAN, 9% for PBEsol, 6% for LDA and 4% for HSE06.", "A doped cell's stress-free phases are searched twice, the second time harder. So a lower form may remain.", "Another quasi-random arrangement of the dopants changed 36 energies between phases by 5% on average, and 27 meV per formula unit at most."], "energy_over_the_wurtzite_phase_meV_per_formula_unit": {"layered hexagonal (held flat)": {"r²SCAN+rVV10": 82.6, "r²SCAN": 93.0, "PBEsol": 48.4, "LDA": 39.7, "HSE06": 81.4, "methods_agree_on_the_sign": "yes"}, "rock salt": {"r²SCAN+rVV10": 124.7, "r²SCAN": 169.7, "PBEsol": 49.8, "LDA": 28.9, "HSE06": 133.5, "methods_agree_on_the_sign": "yes"}, "zinc blende": {"r²SCAN+rVV10": 111.8, "r²SCAN": 109.9, "PBEsol": 107.8, "LDA": 112.7, "HSE06": 115.0, "methods_agree_on_the_sign": "yes"}}, "lowest_of_these": {"r²SCAN+rVV10": "wurtzite", "r²SCAN": "wurtzite", "PBEsol": "wurtzite", "LDA": "wurtzite", "HSE06": "wurtzite"}, "changes": {"from": "AlN with Sc on 33.3% of the cation sites, stress-free", "the layered hexagonal (held flat) phase's energy over the wurtzite phase's, in meV per formula unit": {"r²SCAN+rVV10": 7.0, "r²SCAN": 6.7, "PBEsol": 7.7, "LDA": 8.7, "HSE06": 7.3, "methods_agree_on_the_sign": "yes"}, "the rock salt phase's energy over the wurtzite phase's, in meV per formula unit": {"r²SCAN+rVV10": 22.8, "r²SCAN": 22.3, "PBEsol": 23.4, "LDA": 25.6, "HSE06": 24.5, "methods_agree_on_the_sign": "yes"}, "the zinc blende phase's energy over the wurtzite phase's, in meV per formula unit": {"r²SCAN+rVV10": 8.2, "r²SCAN": 7.8, "PBEsol": 8.9, "LDA": 9.5, "HSE06": 8.1, "methods_agree_on_the_sign": "yes"}, "the wurtzite phase's gap, in eV": {"r²SCAN+rVV10": 0.01, "r²SCAN": -0.01, "PBEsol": 0.04, "LDA": 0.06, "HSE06": -0.04, "methods_agree_on_the_sign": "no"}, "the wurtzite phase's last filled and first empty levels, in eV": {"HSE06": [0.02, -0.02]}}, "phases": {"wurtzite": {"search": "PET-MAD relaxed 51 starts, of which 51 kept this phase, and r²SCAN+rVV10 refined 2.", "r²SCAN+rVV10": {"a_A": 3.278, "c_A": 5.005, "c_over_a": 1.527, "mean_u": 0.396, "least_and_most_buckling_of_a_column_A": [0.34, 0.63], "volume_per_cation_site_A3": 23.28, "by_element": {"Al": {"coordination": 4.0, "bond_A": 1.91, "bader_charge_e": 2.49}, "Sc": {"coordination": 4.0, "bond_A": 2.076, "bader_charge_e": 1.88}, "Gd": {"coordination": 3.9, "bond_A": 2.22, "bader_charge_e": 1.83}, "N": {"coordination": 3.8, "bond_A": 1.953, "bader_charge_e": -2.27}}}, "r²SCAN": {"a_A": 3.28, "c_A": 5.024}, "PBEsol": {"a_A": 3.284, "c_A": 4.982}, "LDA": {"a_A": 3.261, "c_A": 4.925}, "gap_eV": {"r²SCAN+rVV10": 3.71, "r²SCAN": 3.74, "PBEsol": 3.23, "LDA": 3.2, "HSE06": 4.54}}, "layered hexagonal (held flat)": {"r²SCAN+rVV10": {"a_A": 3.447, "c_A": 4.3, "c_over_a": 1.248, "mean_u": 0.5, "least_and_most_buckling_of_a_column_A": [0.0, 0.0], "volume_per_cation_site_A3": 22.12, "by_element": {"Al": {"coordination": 4.6, "bond_A": 1.98, "bader_charge_e": 2.51}, "Sc": {"coordination": 4.8, "bond_A": 2.113, "bader_charge_e": 1.88}, "Gd": {"coordination": 4.9, "bond_A": 2.243, "bader_charge_e": 1.82}, "N": {"coordination": 4.5, "bond_A": 2.021, "bader_charge_e": -2.28}}}, "r²SCAN": {"a_A": 3.452, "c_A": 4.306}, "PBEsol": {"a_A": 3.452, "c_A": 4.287}, "LDA": {"a_A": 3.425, "c_A": 4.246}, "gap_eV": {"r²SCAN+rVV10": 1.73, "r²SCAN": 1.75, "PBEsol": 1.34, "LDA": 1.27, "HSE06": 2.54}, "last_filled_and_first_empty_levels'_shifts_from_the_wurtzite_phase_eV": {"HSE06": [1.29, -0.71]}}, "rock salt": {"search": "PET-MAD relaxed 51 starts, of which 51 kept this phase, and r²SCAN+rVV10 refined 2.", "r²SCAN+rVV10": {"a_A": 4.24, "volume_per_cation_site_A3": 19.05, "by_element": {"Al": {"coordination": 5.8, "bond_A": 2.072, "bader_charge_e": 2.52}, "Sc": {"coordination": 5.9, "bond_A": 2.168, "bader_charge_e": 1.89}, "Gd": {"coordination": 5.9, "bond_A": 2.257, "bader_charge_e": 1.85}, "N": {"coordination": 5.7, "bond_A": 2.103, "bader_charge_e": -2.3}}}, "r²SCAN": {"a_A": 4.246}, "PBEsol": {"a_A": 4.237}, "LDA": {"a_A": 4.202}, "gap_eV": {"r²SCAN+rVV10": 1.46, "r²SCAN": 1.49, "PBEsol": 0.97, "LDA": 0.9, "HSE06": 2.25}, "last_filled_and_first_empty_levels'_shifts_from_the_wurtzite_phase_eV": {"HSE06": [1.25, -1.03]}}, "zinc blende": {"search": "PET-MAD relaxed 51 starts, of which 51 kept this phase, and r²SCAN+rVV10 refined 2.", "r²SCAN+rVV10": {"a_A": 4.55, "volume_per_cation_site_A3": 23.55, "by_element": {"Al": {"coordination": 4.0, "bond_A": 1.913, "bader_charge_e": 2.48}, "Sc": {"coordination": 4.0, "bond_A": 2.075, "bader_charge_e": 1.86}, "Gd": {"coordination": 4.0, "bond_A": 2.218, "bader_charge_e": 1.82}, "N": {"coordination": 3.8, "bond_A": 1.956, "bader_charge_e": -2.26}}}, "r²SCAN": {"a_A": 4.557}, "PBEsol": {"a_A": 4.551}, "LDA": {"a_A": 4.514}, "gap_eV": {"r²SCAN+rVV10": 3.06, "r²SCAN": 3.09, "PBEsol": 2.61, "LDA": 2.61, "HSE06": 3.83}, "last_filled_and_first_empty_levels'_shifts_from_the_wurtzite_phase_eV": {"HSE06": [0.03, -0.67]}}}, "r²SCAN+rVV10_structure_of_the_wurtzite_phase": {"cell_A": [[9.833, 0.0, 0.0], [0.0, 11.354, 0.0], [0.0, 0.0, 10.01]], "fractional_positions": {"Al": "0.9982 0.0122 0.0027; 0.1673 0.2423 0.0003; 0.9968 0.1600 0.2516; 0.9936 0.0064 0.5025; 0.1535 0.2531 0.5033; 0.9948 0.1697 0.7527; 0.1664 0.4100 0.7555; 0.1606 0.9285 0.2544; 0.9922 0.4931 0.5205; 0.9945 0.6665 0.7496; 0.1602 0.9263 0.7530; 0.3344 0.1697 0.2627; 0.5064 0.4102 0.2590; 0.5106 0.2495 0.4998; 0.3397 0.4943 0.0079; 0.5020 0.7472 0.9977; 0.5091 0.9211 0.2594; 0.5138 0.7512 0.5053; 0.5051 0.9123 0.7452; 0.8312 0.2450 0.9994; 0.6676 0.1621 0.2590; 0.6735 0.9988 0.5045; 0.8332 0.2482 0.5054; 0.6738 0.1637 0.7475; 0.8279 0.4106 0.7525; 0.6596 0.4971 0.9990; 0.8312 0.9255 0.2570; 0.6777 0.5023 0.5055; 0.8288 0.7522 0.5172; 0.6706 0.6666 0.7533; 0.8386 0.9252 0.7480", "Sc": "0.1629 0.4032 0.2400; 0.9965 0.4889 0.9756; 0.1655 0.7592 0.9830; 0.1626 0.7569 0.5117; 0.3347 0.9990 0.0070; 0.5021 0.2529 0.0008; 0.3362 0.9991 0.4826; 0.3308 0.1639 0.7342; 0.5056 0.4169 0.7391; 0.3390 0.6749 0.2383; 0.3311 0.4959 0.4856; 0.3389 0.6652 0.7496; 0.6687 0.9998 0.9961; 0.8269 0.4048 0.2475; 0.8276 0.7591 0.9815; 0.6630 0.6705 0.2442", "Gd": "0.9949 0.6689 0.2518", "N": "0.9957 0.0019 0.1948; 0.1663 0.2260 0.1915; 0.9942 0.1676 0.4431; 0.1441 0.4126 0.4486; 0.9994 0.0078 0.6914; 0.1481 0.2541 0.6919; 0.9987 0.1740 0.9437; 0.1854 0.4043 0.9497; 0.9940 0.4862 0.1791; 0.1736 0.7742 0.1928; 0.9865 0.6582 0.4832; 0.1473 0.9266 0.4416; 0.9980 0.4946 0.7175; 0.1558 0.7589 0.7222; 0.9962 0.6647 0.9422; 0.1544 0.9372 0.9400; 0.3386 0.0044 0.2277; 0.5021 0.2460 0.2136; 0.3308 0.1862 0.4564; 0.5210 0.4125 0.4521; 0.3339 0.9829 0.6935; 0.5162 0.2411 0.6893; 0.3276 0.1684 0.9420; 0.4983 0.4253 0.9448; 0.3456 0.4897 0.2057; 0.5029 0.7707 0.1848; 0.3462 0.6784 0.4548; 0.5214 0.9101 0.4473; 0.3189 0.4919 0.6914; 0.5180 0.7517 0.6930; 0.3428 0.6570 0.9627; 0.4999 0.9024 0.9331; 0.6664 0.0042 0.2068; 0.8310 0.2298 0.1900; 0.6718 0.1631 0.4493; 0.8341 0.4129 0.4594; 0.6702 0.9997 0.6964; 0.8332 0.2481 0.6946; 0.6751 0.1699 0.9351; 0.8110 0.4043 0.9426; 0.6545 0.4930 0.1886; 0.8207 0.7741 0.1872; 0.6739 0.6662 0.4546; 0.8358 0.9161 0.4515; 0.6840 0.5089 0.6935; 0.8318 0.7565 0.7107; 0.6547 0.6574 0.9441; 0.8483 0.9339 0.9334"}}, "run_times": ["one phase's search with PET-MAD, and its r²SCAN+rVV10 relaxations in our DFT code, 6 runs (96 atoms): 127 to 238 s each on 8 vCPUs (AMD EPYC).", "one route's r²SCAN+rVV10 relaxations and elastic bands in our DFT code, with starts and steps from PET-MAD (96 atoms): 799 s on 8 vCPUs (AMD EPYC).", "r²SCAN+rVV10 single points in our DFT code, with a search for lower electronic states and Bader charges (96 atoms): 475 s on 16 vCPUs (AMD EPYC).", "the phases, bands and saddle relaxed again in r²SCAN, in our DFT code, with steps from PET-MAD (96 atoms): 714 s on 8 vCPUs (AMD EPYC).", "r²SCAN single points in our DFT code, with a search for lower electronic states (96 atoms): 184 s on 16 vCPUs (AMD EPYC).", "the phases, bands and saddle relaxed again in PBEsol, in our DFT code, with steps from PET-MAD (96 atoms): 417 s on 8 vCPUs (AMD EPYC).", "PBEsol single points in our DFT code, with a search for lower electronic states (96 atoms): 98 s on 16 vCPUs (AMD EPYC).", "the phases, bands and saddle relaxed again in LDA, in our DFT code, with steps from PET-MAD (96 atoms): 580 s on 8 vCPUs (AMD EPYC).", "LDA single points in our DFT code, with a search for lower electronic states (96 atoms): 111 s on 16 vCPUs (AMD EPYC).", "HSE06 single points in our DFT code, with a search for lower electronic states (96 atoms): 37 s on one H200."]}